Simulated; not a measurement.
{"formula": "AgNiS2", "space_group": "R-3m", "property": "orbital make-up of the electronic states", "method": {"name": "r²SCAN, with Löwdin's projections of the states", "program": "our DFT code", "known_error": "In our tests on 61 crystals, our DFT code and VASP agreed within 0.05 eV on a centre and 1 point on a share nine times in ten, but another choice of orbitals often changes a share by 10 to 60% of itself, and typically moves a centre by 0.1 eV, or by 0.3 for an early metal's d and 0.7 for a metal's p."}, "notes": ["Our DFT code projects the states on free atoms' orbitals, made orthogonal by Löwdin's method, and our own script averages over energy, so counts and shares are approximate.", "A shell's centre is the mean energy of the middle 80% of its filled states, over all its element's atoms, and its marks are the means around their 10% and 90% points. Its count includes its share of the bonds, so a formally empty shell has one too.", "Energies are from the Fermi level, and states are counted down to −12 eV, or −17 for S 3p. A shell may have gaps between its marks, so its centre is a mean and needn't be a level. Weight in a distant band can pull a mark far out, and the centre too.", "Densities of states are of both spins, and are converged to about 5%, except beside narrow peaks and in dips. Those at the Fermi level are averaged over about 0.1 eV, so beside a steep edge they take in its tail.", "The rest of the states lies in shells that aren't named, such as most elements' outer s, or in no orbital, as between the atoms. Most metals' empty p shells aren't projected on, so their neighbours' counts and shares take in part of that weight.", "The remaining notes are on the crystal's structure and ground state.", "Without a U, r²SCAN can turn an insulating sulfide or selenide with moments into a metal, as r²SCAN did GaV₄S₈ in our tests, though most such metals had no gap in HSE06 either.", "r²SCAN can give a metal moments that are too large, or that the real one lacks, and can choose the wrong order."], "caution": "The crystal's structure or ground state is in some doubt; see the notes after the results.", "values": {"filled_shells": {"Ag 4d": {"electrons_per_atom": 9.7, "centre_eV": -4.31, "lower_mark_eV": -5.5, "upper_mark_eV": -3.2}, "Ni 3d": {"electrons_per_atom": 8.5, "centre_eV": -2.9, "lower_mark_eV": -5.0, "upper_mark_eV": -1.5}, "S 3p": {"electrons_per_atom": 4.6, "centre_eV": -3.93, "lower_mark_eV": -6.5, "upper_mark_eV": -1.1}}, "states_at_the_fermi_level_per_eV_per_atom": 0.51, "mean_states_per_eV_per_atom_in_ranges_from_the_fermi_level": {"−1.5 to 0 eV": 0.38, "−0.3 to 0 eV": 0.38, "0 to 0.3 eV": 0.3, "0 to 1.5 eV": 0.42}, "shares_at_the_fermi_level_percent": {"S 3p": 54, "Ni 3d": 30, "Ag 4d": 4, "the rest": 12}, "states_at_the_fermi_level_per_eV_per_atom_of_its_element": {"Ag 4d": 0.078, "Ni 3d": 0.62, "S 3p": 0.55}}, "structure": {"cell": {"a": 3.388, "c": 21.485}, "sites": [["Ag", "3a", 0, 0, 0], ["Ni", "3b", 0, 0, 0.5], ["S", "6c", 0, 0, 0.1104]], "relaxed_in": "r²SCAN", "starting_structure": "a calculated one from the Alexandria database"}, "ground_state": {"method": "r²SCAN", "program": "our DFT code", "energy_above_hull_meV_per_atom": 43, "magnetic_order": "antiferromagnetic"}, "notes_on_the_results": {"notes": ["Within 1.5 eV of the Fermi level the density of states, per eV and atom and averaged over about 0.1 eV, is highest (0.88) at the lower end of that range. Within 1.5 eV of the Fermi level it is lowest (0.20) at +0.30 eV.", "The remaining notes are on the crystal's structure and ground state.", "The Ni ions lie on a symmetry axis and, by a rough count from the net moment, may have their d level partly filled, and no run started from a Jahn–Teller distortion that alternates from ion to ion. So r²SCAN could have missed a gap that needs such a distortion, or an order of the orbitals or charges."]}, "run_times": {"this_property": ["Our DFT code, r²SCAN single point with density of states (8 atoms, 12×12×12 k-mesh, 22×22×22 k-mesh for the density of states, spin-polarised): 1.7 min on 16 vCPUs (Intel Xeon)."]}}